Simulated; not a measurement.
{"series": "A molecule parts over two of the surface's atoms (the etchant: HF; the surface: AlN(0001), with three F for every four top Al atoms; the site: 1; the cation's halogens: F₂; the atoms to which its halves are drawn: Al and N)", "what_changes": "the proton's relay", "about": "These values are gathered from the members' own records, and the series may have further members that aren't given here. A pair of members is compared in the methods that have both. The methods disagree on it if two put it in opposite orders, each by more than any stated margin, and it's otherwise too close to tell if one is within that margin. Signs are counted likewise. A percentage is null where the mean size is within the margin. Agreement between methods doesn't show that they're right.", "quantities": [{"quantity": "the reaction energy, in eV", "methods_and_checks": ["Plane-wave PAW DFT on slabs in VASP 6.6.1, with no zero-point terms. A learned potential proposed the structures, r²SCAN+rVV10 converged them, and any other method is a single point on those. This sort of step hasn't been checked against measurements. Where 17 saddles from the same search were set against experiments, mostly for small molecules on silicon and metals, r²SCAN+rVV10's energy from the gas was off by 0.38 eV on average (70% of their mean size), and too low in 16. These checks, and any counts of repeated searches, are from calculations in our DFT code, another code. The quickest 26 of 28 steps that were searched afresh in both codes had the same sort of outcome, though in one a search found only a part of the path. Their r²SCAN+rVV10 barriers and other energies differed by a mean 0.018 eV (under 2%), and by at most 0.05 eV but for two reaction energies (0.13 and 0.28 eV), whose searches probably found different products. The other 2 weren't compared. RPBE has no dispersion term, so can put a state that dispersion binds, as it does a large adsorbed molecule, far too high. The methods' agreement is therefore also counted without it. A relay comes back unchanged, so it can't change this energy. Any differences here only show which forms of the surface and the product each case's search found."], "members": [{"member": "HF", "note": "Other bonds changed too, so its value isn't this step's. In its product the new halogen also bridges to a second cation, Al96."}, {"member": "H₂O", "note": "Its own record lists a doubt. Its path starts after some of the surface's atoms have changed their bonds, whose barrier wasn't calculated. It's to the lowest product found, which is at another bond or site than the path. The lowest product also has Al85–F114 formed, and N79–Al92 parted, which its energy includes.", "r²SCAN+rVV10": -1.56, "HSE06-D3(BJ)": -1.32, "rev-vdW-DF2": -1.22, "RPBE": -0.63}, {"member": "none", "note": "Its own record lists a doubt. It's to the lowest product found, which is at another bond or site than the path. The lowest product also has Al85–F114 formed, and N79–Al92 parted, which its energy includes. The lowest product found is another form of *AlF₂–F + H (on 1 N).", "r²SCAN+rVV10": -1.56, "HSE06-D3(BJ)": -1.32, "rev-vdW-DF2": -1.22, "RPBE": -0.63}], "agreement": {"margin": 0.03, "all methods but RPBE": {"on_each_member's_sign": {"agree": 2, "disagree": 0}, "on_each_pair's_order": {"agree": 0, "disagree": 0, "too_close_to_tell": 1}}, "all methods": {"on_each_member's_sign": {"agree": 2, "disagree": 0}, "on_each_pair's_order": {"agree": 0, "disagree": 0, "too_close_to_tell": 1}}, "HSE06-D3(BJ) against r²SCAN+rVV10": {"on_each_member's_sign": {"agree": 2, "disagree": 0}, "on_each_pair's_order": {"agree": 0, "disagree": 0, "too_close_to_tell": 1}, "mean_difference": 0.24, "mean_absolute_difference_as_percent_of_the_mean_size": 15.4, "mean_absolute_difference_in_changes_between_members_as_percent_of_their_mean_size": null}, "rev-vdW-DF2 against r²SCAN+rVV10": {"on_each_member's_sign": {"agree": 2, "disagree": 0}, "on_each_pair's_order": {"agree": 0, "disagree": 0, "too_close_to_tell": 1}, "mean_difference": 0.34, "mean_absolute_difference_as_percent_of_the_mean_size": 21.8, "mean_absolute_difference_in_changes_between_members_as_percent_of_their_mean_size": null}, "RPBE against r²SCAN+rVV10": {"on_each_member's_sign": {"agree": 2, "disagree": 0}, "on_each_pair's_order": {"agree": 0, "disagree": 0, "too_close_to_tell": 1}, "mean_difference": 0.93, "mean_absolute_difference_as_percent_of_the_mean_size": 59.6, "mean_absolute_difference_in_changes_between_members_as_percent_of_their_mean_size": null}}}, {"quantity": "the adsorption energy, in eV", "methods_and_checks": ["Plane-wave PAW DFT on slabs in VASP 6.6.1, with no zero-point terms. A learned potential proposed the structures, r²SCAN+rVV10 converged them, and any other method is a single point on those. This sort of step hasn't been checked against measurements. Where 17 saddles from the same search were set against experiments, mostly for small molecules on silicon and metals, r²SCAN+rVV10's energy from the gas was off by 0.38 eV on average (70% of their mean size), and too low in 16. These checks, and any counts of repeated searches, are from calculations in our DFT code, another code. The quickest 26 of 28 steps that were searched afresh in both codes had the same sort of outcome, though in one a search found only a part of the path. Their r²SCAN+rVV10 barriers and other energies differed by a mean 0.018 eV (under 2%), and by at most 0.05 eV but for two reaction energies (0.13 and 0.28 eV), whose searches probably found different products. The other 2 weren't compared. RPBE has no dispersion term, so can put a state that dispersion binds, as it does a large adsorbed molecule, far too high. The methods' agreement is therefore also counted without it."], "members": [{"member": "H₂O", "note": "Its own record lists a doubt. Its path starts after some of the surface's atoms have changed their bonds, whose barrier wasn't calculated.", "r²SCAN+rVV10": -4.33, "HSE06-D3(BJ)": -4.1, "rev-vdW-DF2": -3.69, "RPBE": -2.87}, {"member": "none", "note": "Its own record lists a doubt.", "r²SCAN+rVV10": -1.76, "HSE06-D3(BJ)": -1.62, "rev-vdW-DF2": -1.42, "RPBE": -1.07}], "agreement": {"margin": 0.03, "all methods but RPBE": {"on_each_member's_sign": {"agree": 2, "disagree": 0}, "on_each_pair's_order": {"agree": 1, "disagree": 0}}, "all methods": {"on_each_member's_sign": {"agree": 2, "disagree": 0}, "on_each_pair's_order": {"agree": 1, "disagree": 0}}, "HSE06-D3(BJ) against r²SCAN+rVV10": {"on_each_member's_sign": {"agree": 2, "disagree": 0}, "on_each_pair's_order": {"agree": 1, "disagree": 0}, "mean_difference": 0.185, "mean_absolute_difference_as_percent_of_the_mean_size": 6.1, "mean_absolute_difference_in_changes_between_members_as_percent_of_their_mean_size": 3.5}, "rev-vdW-DF2 against r²SCAN+rVV10": {"on_each_member's_sign": {"agree": 2, "disagree": 0}, "on_each_pair's_order": {"agree": 1, "disagree": 0}, "mean_difference": 0.49, "mean_absolute_difference_as_percent_of_the_mean_size": 16.1, "mean_absolute_difference_in_changes_between_members_as_percent_of_their_mean_size": 11.7}, "RPBE against r²SCAN+rVV10": {"on_each_member's_sign": {"agree": 2, "disagree": 0}, "on_each_pair's_order": {"agree": 1, "disagree": 0}, "mean_difference": 1.07, "mean_absolute_difference_as_percent_of_the_mean_size": 35.3, "mean_absolute_difference_in_changes_between_members_as_percent_of_their_mean_size": 30.0}}}]}